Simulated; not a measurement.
{"formula": "HoGa3", "space_group": "P6_3/mmc", "property": "optical response and colour of a metal", "method": {"name": "r²SCAN", "program": "our DFT code", "known_error": "In our tests on 21 metals, its reflectance near 633 nm missed the measured one by 4 percentage points in the median, but by 19 to 28 in copper, TiN and AuAl₂, and in an earlier test by 38 in VN."}, "notes": ["The spectrum is that of independent particles, without local fields or spin–orbit coupling. The free electrons' damping isn't calculated, but taken as 0.1 eV. The transitions between bands are smeared by 0.1 eV, and their lifetimes, which would smooth peaks and dips, are left out.", "A reflectance is a flat surface's at normal incidence, and the colour is that of its mirror reflection in daylight. They and ε are means over polarisations. The film is free-standing and has that mean ε, and the sunlight is AM1.5G. The sphere is far smaller than the wavelength, and a value for a range is a mean over photon energy.", "The 4f electrons of Ho are held in the core, so every transition from or to them is missing.", "The lowest plasmon is taken as the first energy at which ε₁ rises through zero with an ε₂ under 2, or under 5 if that zero is sharp. The strongest peak of energy loss can lie far higher. Over 8 eV ε₁ often grazes zero, so the plasmon can be many eV wide, and another zero could have counted. Its energy hasn't been tested against measurement.", "The remaining notes are on the crystal's structure and ground state.", "A real form can lie above another if it is made at high pressure or temperature. DFT can also misrank two forms, as r²SCAN puts rutile above anatase, and hcp Co above bcc.", "Ho is calculated as trivalent, with its 4f electrons held in the core, so their moment and levels are left out. Its PAW file is pslibrary's, regenerated with an added f projector that was set by agreement with VASP."], "structure": {"cell": {"a": 6.089, "c": 13.975}, "sites": [["Ho", "2b", 0, 0, 0.25], ["Ho", "4f", "1/3", "2/3", 0.0934], ["Ga", "6h", 0.5236, 0.0472, 0.25], ["Ga", "12k", 0.1685, 0.337, 0.5812]], "relaxed_in": "r²SCAN", "starting_structure": "a measured one from the Crystallography Open Database"}, "values": {"unscreened_plasma_energy_of_free_electrons_eV": 3.9, "least_unscreened_plasma_energy_over_polarisations_eV": 3.58, "polarisation_of_plasmon_and_onset": "along c", "lowest_plasmon_eV": 14.35, "interband_onset_eV": null, "reflectance_percent": {"450 nm": 70, "550 nm": 69, "633 nm": 70, "650 nm": 70}, "permittivity_at_633_nm": {"ε1": -14, "ε2": 33}, "interband_ε2": {"0.5 eV": 143, "0.75 eV": 91, "1 eV": 61, "1.25 eV": 44, "1.5 eV": 43, "2 eV": 32, "3 eV": 15, "5 eV": 7.2}, "plasmonic_quality_−ε1/ε2_at_633_nm": 0.42, "colour_CIELAB": {"L*": 86, "a*": 1, "b*": -1, "C*": 1}, "sunlight_absorbed_by_an_opaque_piece_percent": 29, "daylight_through_a_10_nm_film_percent": 13, "width_of_hyperbolic_range_eV": 0.0, "absorption_of_a_small_sphere_in_water_um2_per_um3": {"400 to 700 nm": 9.6, "700 to 1350 nm": 3.0}, "mean_interband_ε2_from_800_to_2500_nm": 69}, "ground_state": {"method": "r²SCAN", "program": "our DFT code", "energy_above_hull_meV_per_atom": 13, "magnetic_order_without_4f_moments": "none"}, "notes_on_the_results": {"notes": ["The free electrons' plasma energy is 3.90 eV (3.6 across c and 4.5 along c). The plasmon is given for light polarised along c, where the crystal conducts best. With the transitions between bands, the lowest plasmon lies at 14.35 eV, where that polarisation's ε₁ rises through zero and ε₂, with the free electrons' part, is 0.13.", "For light polarised along c, the ε₂ of the transitions between bands is already over 1 at 0.3 eV, the lowest energy that is looked at, so no onset is given. A clear window, in which it stays under 1 just above the plasmon, is looked for only where the plasmon lies under 5 eV.", "At 633 nm, depending on the polarisation, it reflects 69% across c and 71% along c, a contrast of 3 points by the unrounded values.", "The absorption of a small sphere of it in water has no strong, clear peak between 0.5 and 5 eV, but rises to 74 μm² per μm³ by 5 eV. The sphere's plasmon needs ε₁ near −3.5 and a small ε₂.", "The remaining notes are on the crystal's structure and ground state.", "The crystal lies 13 meV per atom above another structure of this formula, one from the Materials Project in space group P6_3/mmc too but with its atoms arranged differently."]}, "run_times": {"this_property": ["Our DFT code, r²SCAN single point with independent-particle optics (24 atoms, 196 k-points, 313 bands, k·p interpolation between the k-points): 95 s on 16 vCPUs (AMD EPYC)."]}}